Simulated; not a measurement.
{"material": "amorphous Ba₀.₉La₀.₁O₁.₀₅ on GaN", "family": "amorphous insulators on GaN and silicon carbide", "design": {"channel": "GaN", "host": "Ba", "guest": "La", "share": 0.1, "nitrogen": 0}, "what": "one cell of amorphous Ba₀.₉La₀.₁O₁.₀₅", "formula": "Ba39La4O45", "method": "Quenched from the melt with the learned potential PET-MAD, which also gave the vibrations, and relaxed with its cell in r²SCAN (our DFT code). The gap with vibrations is from one snapshot, so its difference from the gap at rest is noisy. A gap is at Γ. It passes over one filled level for every 20 anions, and up to as many empty ones that are spread over fewer than ten atoms. Our DFT code is version 0.2.0, and VASP is version 6.6.1, in our patched build r10. PET-MAD gives forces in two ways, as the gradient of its energy and by a quicker direct prediction, which needn't agree with it. This cell was quenched with the gradient, and the glasses in the method's own check against measurements with the direct forces. The optical permittivity is from r²SCAN in VASP.", "check_against_measurements": {"summary": "Barriers for holes were compared with 18 photoemission values from three groups, mostly of simple oxides on GaN. A change of insulator within one group's values was 0.63 eV off, against 1.03 eV for predicting no change, but among the metal oxides alone it was hardly better than predicting no change. Barriers for electrons failed the same check (1.6 eV off, no better than no change), and oxynitrides, the interface's own dipole and the other properties are unchecked.", "properties": {"barrier for holes": {"bar": "missed, with an error in a change of 0.63 eV, where 0.5 was allowed and predicting no change gives 1.03", "least_change_taken_as_resolved": "0.65 eV"}}, "failed": {"barrier for electrons": "an error in a change of 1.63 eV, against a bar of 0.50 and 1.60 for predicting no change"}}, "known_limit": "Against 12 measured cases on GaN and SiC, ten of this method's conduction edges were within about 0.8 eV, as often high as low. MgO's was about 3 eV too low, and that of an oxide of Al and Ti 1.5 eV too high. So a change in the barrier for electrons between insulators was no better than predicting none.", "caveats": ["By our own rule, a cell is partly crystallised if its cations' strongest Bragg peak is over half a perfect crystal's. Glassy ones have 0.15 to 0.4 of it, and some lie between.", "The hybrid's gaps of these glasses can miss those of real films by about 2 eV either way. Silica's is 9.9 eV against a measured 8.9 (Afanas'ev and Stesmans, 2000), and MgO's barriers on GaN are 2.3 eV for holes and 0.1 for electrons, against a measured 1.2 and 2.8 (Supardan and colleagues, 2019)."], "quench_ps": 13.8, "partly_crystallised": false, "density_g_cm3": 5.238, "optical_permittivity_zz": 3.709, "gap_ev": {"r2scan": 2.524, "hse06": 3.373, "dielectric_dependent_pbe0": 4.25, "dielectric_dependent_pbe0_with_vibrations": 3.928}, "cations": {"Ba": {"anions_around": 4.615, "median_bond_angstrom": 2.642}, "La": {"anions_around": 5.5, "median_bond_angstrom": 2.417}}, "largest_force_left_ev_angstrom": 0.055, "structure_from_learned_potential": {"lattice_angstrom": [[12.825, 0.0, 0.0], [0.0, 12.825, 0.0], [0.0, 0.0, 12.825]], "sites_fractional": [["Ba", 0.5867, 0.2711, 0.0661], ["O", 0.5441, 0.634, 0.2032], ["O", 0.4674, 0.0953, 0.9351], ["Ba", 0.7871, 0.3167, 0.6623], ["O", 0.8355, 0.9368, 0.9365], ["Ba", 0.177, 0.4549, 0.3577], ["Ba", 0.2888, 0.6637, 0.5735], ["O", 0.7714, 0.8208, 0.589], ["Ba", 0.7453, 0.8041, 0.3754], ["O", 0.7387, 0.6423, 0.0037], ["O", 0.703, 0.393, 0.1782], ["O", 0.6976, 0.4696, 0.733], ["Ba", 0.1733, 0.9875, 0.6655], ["Ba", 0.9043, 0.0755, 0.8279], ["O", 0.4448, 0.8473, 0.0403], ["O", 0.8855, 0.6341, 0.1973], ["O", 0.226, 0.8433, 0.9075], ["Ba", 0.5606, 0.6985, 0.9535], ["Ba", 0.0686, 0.2973, 0.8623], ["La", 0.7183, 0.5705, 0.1719], ["O", 0.2017, 0.2504, 0.2913], ["Ba", 0.0915, 0.7356, 0.8082], ["Ba", 0.2543, 0.7879, 0.0971], ["O", 0.0447, 0.9085, 0.1397], ["Ba", 0.8029, 0.8021, 0.7938], ["O", 0.3782, 0.1586, 0.513], ["O", 0.7346, 0.596, 0.3695], ["Ba", 0.5178, 0.8266, 0.2183], ["O", 0.123, 0.3591, 0.5182], ["O", 0.5954, 0.835, 0.8048], ["O", 0.3814, 0.4538, 0.3301], ["Ba", 0.3957, 0.9083, 0.8526], ["O", 0.0907, 0.6149, 0.4746], ["La", 0.9303, 0.5902, 0.366], ["Ba", 0.8738, 0.2945, 0.1068], ["La", 0.3404, 0.2104, 0.8831], ["O", 0.9541, 0.3798, 0.7362], ["Ba", 0.2617, 0.5322, 0.9021], ["O", 0.4521, 0.5391, 0.9241], ["Ba", 0.5489, 0.818, 0.6158], ["O", 0.9912, 0.4412, 0.2752], ["O", 0.2452, 0.5973, 0.1002], ["O", 0.4939, 0.6236, 0.5739], ["Ba", 0.8875, 0.7825, 0.0689], ["Ba", 0.6516, 0.1006, 0.3214], ["O", 0.3349, 0.8556, 0.6238], ["O", 0.998, 0.9195, 0.734], ["O", 0.9908, 0.6711, 0.9497], ["Ba", 0.3893, 0.0394, 0.1212], ["Ba", 0.0602, 0.1892, 0.4039], ["O", 0.8811, 0.1736, 0.2903], ["Ba", 0.2674, 0.2752, 0.6194], ["Ba", 0.5363, 0.5436, 0.3999], ["Ba", 0.147, 0.2596, 0.1083], ["O", 0.2464, 0.1175, 0.0245], ["Ba", 0.5441, 0.1667, 0.6167], ["O", 0.9319, 0.7861, 0.3832], ["La", 0.0353, 0.4917, 0.616], ["O", 0.9792, 0.4113, 0.9917], ["O", 0.8763, 0.4681, 0.5134], ["Ba", 0.8571, 0.0339, 0.1403], ["Ba", 0.8007, 0.3456, 0.3663], ["Ba", 0.351, 0.9734, 0.4529], ["O", 0.4308, 0.2952, 0.7381], ["Ba", 0.5072, 0.479, 0.7432], ["O", 0.2537, 0.3499, 0.9626], ["Ba", 0.1045, 0.9929, 0.9754], ["Ba", 0.979, 0.7917, 0.5689], ["Ba", 0.387, 0.2579, 0.3423], ["O", 0.7037, 0.9273, 0.229], ["Ba", 0.8621, 0.5263, 0.8712], ["O", 0.506, 0.1717, 0.2116], ["O", 0.2098, 0.1528, 0.7686], ["O", 0.9222, 0.644, 0.6954], ["O", 0.688, 0.2301, 0.4919], ["O", 0.5912, 0.9794, 0.4852], ["Ba", 0.7703, 0.0208, 0.559], ["O", 0.1906, 0.572, 0.7129], ["O", 0.3286, 0.8922, 0.2689], ["O", 0.7324, 0.1026, 0.727], ["Ba", 0.6501, 0.0276, 0.9056], ["Ba", 0.1008, 0.8774, 0.3201], ["Ba", 0.4053, 0.5041, 0.1353], ["O", 0.7309, 0.1608, 0.0388], ["Ba", 0.752, 0.5979, 0.5926], ["O", 0.131, 0.0061, 0.4723], ["O", 0.9906, 0.1611, 0.9935], ["Ba", 0.0462, 0.5492, 0.1034]]}, "structure_after_r2scan": {"lattice_angstrom": [[12.935, -0.676, 0.203], [-0.676, 12.947, 0.163], [0.203, 0.163, 12.594]], "sites_fractional": [["Ba", 0.5958, 0.2762, 0.0636], ["O", 0.5517, 0.6301, 0.2065], ["O", 0.4589, 0.0793, 0.8544], ["Ba", 0.7651, 0.3163, 0.6826], ["O", 0.8221, 0.9387, 0.9389], ["Ba", 0.1764, 0.4418, 0.3453], ["Ba", 0.2814, 0.6632, 0.5676], ["O", 0.7713, 0.8277, 0.5695], ["Ba", 0.7783, 0.7905, 0.3561], ["O", 0.7494, 0.6435, 0.0033], ["O", 0.7132, 0.3895, 0.1724], ["O", 0.6959, 0.4832, 0.7454], ["Ba", 0.1814, 0.0171, 0.6491], ["Ba", 0.9134, 0.0783, 0.8227], ["O", 0.4608, 0.848, 0.0467], ["O", 0.8866, 0.6469, 0.2032], ["O", 0.231, 0.8434, 0.9265], ["Ba", 0.5731, 0.7102, 0.9668], ["Ba", 0.0723, 0.3094, 0.8552], ["La", 0.7225, 0.5679, 0.1761], ["O", 0.177, 0.2389, 0.2955], ["Ba", 0.1025, 0.7407, 0.7958], ["Ba", 0.2718, 0.7727, 0.1045], ["O", 0.0267, 0.933, 0.1411], ["Ba", 0.8044, 0.8049, 0.797], ["O", 0.355, 0.1387, 0.5267], ["O", 0.7347, 0.5822, 0.3756], ["Ba", 0.5217, 0.8212, 0.2306], ["O", 0.1115, 0.3484, 0.5272], ["O", 0.6033, 0.8302, 0.799], ["O", 0.3812, 0.4207, 0.3331], ["Ba", 0.3958, 0.8866, 0.8264], ["O", 0.1084, 0.5885, 0.4634], ["La", 0.9455, 0.5904, 0.3713], ["Ba", 0.8806, 0.2962, 0.1162], ["La", 0.3428, 0.2129, 0.871], ["O", 0.9374, 0.3746, 0.7466], ["Ba", 0.2518, 0.5335, 0.9098], ["O", 0.4409, 0.5681, 0.9241], ["Ba", 0.5715, 0.8079, 0.6078], ["O", 0.9804, 0.4412, 0.2779], ["O", 0.2483, 0.5769, 0.1261], ["O", 0.4794, 0.623, 0.5683], ["Ba", 0.9036, 0.7827, 0.0565], ["Ba", 0.6518, 0.1015, 0.308], ["O", 0.3085, 0.8557, 0.6301], ["O", 0.0161, 0.9262, 0.7593], ["O", 0.0069, 0.6724, 0.9513], ["Ba", 0.3963, 0.0264, 0.103], ["Ba", 0.0266, 0.1899, 0.4154], ["O", 0.8526, 0.1737, 0.2979], ["Ba", 0.2807, 0.2994, 0.6019], ["Ba", 0.5312, 0.5337, 0.4027], ["Ba", 0.1519, 0.2474, 0.1004], ["O", 0.2591, 0.1166, 0.0228], ["Ba", 0.5234, 0.1547, 0.6382], ["O", 0.9638, 0.7767, 0.3868], ["La", 0.0366, 0.4794, 0.6136], ["O", 0.004, 0.416, 0.9957], ["O", 0.8775, 0.4689, 0.5209], ["Ba", 0.8543, 0.0323, 0.1286], ["Ba", 0.7906, 0.352, 0.376], ["Ba", 0.3772, 0.9591, 0.4591], ["O", 0.4381, 0.3085, 0.7246], ["Ba", 0.5063, 0.4973, 0.7482], ["O", 0.2756, 0.3518, 0.9614], ["Ba", 0.1121, 0.9894, 0.9645], ["Ba", 0.972, 0.8339, 0.5729], ["Ba", 0.3639, 0.2271, 0.3343], ["O", 0.6964, 0.9233, 0.2415], ["Ba", 0.8704, 0.5295, 0.8736], ["O", 0.4998, 0.165, 0.2047], ["O", 0.2065, 0.1813, 0.7604], ["O", 0.9228, 0.6612, 0.7043], ["O", 0.6868, 0.2232, 0.5088], ["O", 0.5679, 0.9823, 0.4971], ["Ba", 0.7547, 0.0452, 0.5489], ["O", 0.1847, 0.5604, 0.7158], ["O", 0.3272, 0.8988, 0.2653], ["O", 0.74, 0.1039, 0.733], ["Ba", 0.6449, 0.0218, 0.9055], ["Ba", 0.1082, 0.9131, 0.3118], ["Ba", 0.405, 0.4915, 0.1294], ["O", 0.7215, 0.1596, 0.049], ["Ba", 0.7666, 0.5995, 0.5957], ["O", 0.0693, 0.0097, 0.4863], ["O", 0.9942, 0.1616, 0.9903], ["Ba", 0.0469, 0.5575, 0.1108]]}, "run_times": ["r²SCAN and HSE06 on the channel's crystal in our DFT code (4 atoms): 11 s on 16 vCPUs (Intel Xeon).", "melt and quench of the insulator on the channel with PET-MAD, 10 runs (269 atoms): 839 to 2,371 s each on 16 vCPUs (AMD EPYC).", "r²SCAN relaxation of the stack in our DFT code, 10 runs (359 atoms): 612 to 1,349 s each on 16 vCPUs (AMD EPYC, Intel Xeon).", "melt, quench and vibrations of the glass with PET-MAD, on its energy's gradient, 6 runs (88 atoms): 2,775 to 2,892 s each on 4 vCPUs (AMD EPYC).", "r²SCAN relaxation of the glass in our DFT code, 6 runs (88 atoms): 166 to 619 s each on 16 vCPUs (AMD EPYC).", "levels of the glass in our DFT code, once with HSE06 and twice with dielectric-dependent PBE0, 6 runs (88 atoms): 347 to 526 s each on 16 vCPUs (AMD EPYC, Intel Xeon)."]}